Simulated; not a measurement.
{"formula": "CaGeTe2", "space_group": "R-3m", "property": "effective masses", "method": {"name": "r²SCAN+rVV10 without spin–orbit coupling or phonons, as the bare bands' conductivity masses, averaged over each edge's carriers at 300 K", "program": "The DFT code and BoltzTraP2 26.3.1", "known_error": "In our tests against HSE06 with spin–orbit coupling, r²SCAN's mean masses were 8% off for the electrons of 12 semiconductors and 13% off for the holes of nine, which were mostly too light."}, "notes": ["A carrier's mass is the harmonic mean over directions.", "The distance to the next band is the least at one k-point, among the states within 0.1 eV of the edge.", "Spin–orbit coupling on its heavy atoms can change the masses markedly.", "Coordinates of k are in the reciprocal axes of the conventional cell.", "The remaining notes are on the crystal's structure and ground state.", "The gap in r²SCAN+rVV10 is typically 20 to 30% too narrow, by our tests.", "With spin–orbit coupling a gap in r²SCAN+rVV10 is usually too narrow, so it needn't be nearer the real one than the gap without."], "caution": "The crystal's structure or ground state is in some doubt; see the notes after the results.", "structure": {"cell": {"a": 4.345, "c": 21.612}, "sites": [["Ca", "3a", 0, 0, 0], ["Ge", "3b", 0, 0, 0.5], ["Te", "6c", 0, 0, 0.2446]], "relaxed_in": "r²SCAN+rVV10", "starting_structure": "a calculated one from the Alexandria database"}, "values": {"electron_mass_mₑ": 0.35, "electron_masses_by_direction_mₑ": {"in the ab plane": 0.28, "along c": 0.82}, "electron_density_of_states_mass_mₑ": 1.1, "effective_density_of_conduction_states_at_300_K_per_cm3": 2.7e+19, "conduction_bottom_at": "zone-boundary point k = (0, 0, 1.5)", "distance_to_the_next_conduction_band_eV": 0.0, "hole_mass_mₑ": 0.82, "hole_masses_by_direction_mₑ": {"in the ab plane": 0.74, "along c": 1.1}, "hole_density_of_states_mass_mₑ": 1.0, "effective_density_of_valence_states_at_300_K_per_cm3": 2.5e+19, "valence_top_at": "zone-boundary point k = (0, 0, 1.5)", "distance_to_the_next_valence_band_eV": 0.44}, "ground_state": {"method": "r²SCAN+rVV10", "program": "dft", "energy_above_hull_meV_per_atom": 101, "magnetic_order": "none"}, "notes_on_the_results": {"notes": ["Two bands meet at the conduction bottom, to within 5 meV.", "The remaining notes are on the crystal's structure and ground state.", "Another structure of this formula, one from Alexandria in space group Pm, lies 54 meV per atom below the crystal."]}, "run_times": {"this_property": ["r²SCAN+rVV10 single point with band energies, 6 runs (4 atoms, 108 k-points): from 7 s (bands at 58 k-points) to 14 s (bands at 320 k-points) on 4 vCPUs (Intel Xeon), summing to 62 s.", "BoltzTraP2, band interpolation and Boltzmann transport (4 atoms, 4 bands, 822 irreducible k-points): 38 s on 4 vCPUs (Intel Xeon).", "Together these used 6.7 vCPU-minutes."]}}